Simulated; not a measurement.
{"material": "Al0.75Sc0.25N with Ga on 33.3% of the cation sites, stress-free", "wanted": "its permittivity, stiffness and piezoelectric constants", "series": ["Wurtzites with 16 Ga on cation sites, in a cell of 48 formula units, stress-free: the host changes", "Al0.75Sc0.25N with n Ga on cation sites, in a cell of 48 formula units, stress-free: the number n changes"], "method": "Plane-wave PAW DFT in our DFT code, at 0 K, in a neutral periodic cell of 48 formula units, Al20Ga16Sc12N48, with a smooth cutoff centred at 570 eV (510 in HSE06). Structures were searched with the learned potential PET-MAD, and relaxed on the forces of r²SCAN+rVV10. The cations are in one fixed quasi-random arrangement. The cell's a and c are relaxed, and it keeps its hexagonal shape. Values in r²SCAN, PBEsol, LDA and HSE06 are each relaxed again in that functional, on its own lattice. Gaps are between the last filled and the first empty level on four k-points that include Γ, after a search for lower electronic states. Optical permittivities and Born charges are by perturbation theory, on k-points that our DFT code refines. The ions' harmonic response, the stiffness and the Berry phases are by finite differences on the k-point (¼, ¼, ¼), and in HSE06 on those four points.", "definitions": "Permittivities are relative and at fixed strain, stiffnesses are at fixed field, and piezoelectric constants are the proper ones. All are those of one domain, with no part from moving walls, hopping defects or a change of phase. Axis 3 is c, from a cation to the anion that it bonds along c, and the tensors are averaged about it. d33f = e33/C33 and e31f = e31 − e33·C13/C33 are a clamped film's, kt² = e33²/(e33² + ε₀·ε33·C33), and the sound speed is the longitudinal one at open circuit. The effective polar frequency is that at which one vibration with all the Born charges' strength would give the ions' part of the permittivity. The shifts are means along axis 3, for a field or a strain along it, and linearity is tested only there. Coordinations are Hoppe's effective ones.", "known_errors": ["Mean errors of r²SCAN+rVV10 against measurements at room temperature, with marks that were set beforehand: undoped wurtzites' stiffness, 5% on 15 values (mark 10%); undoped wurtzites' piezoelectric constants, 17% on 6 values (mark 20%); undoped wurtzites' static permittivity, 8% on 5 values (mark 15%); AlScN's stiffness, 5% on 14 values (mark 10%) and 8% on 6 changes with doping (mark 50%); AlScN's piezoelectric constants e, 10% on 11 values (mark 20%) and 22% on 2 changes with doping (mark 50%); AlScN's piezoelectric constants d, 13% on 7 values (mark 30%); d33 in wurtzite alloys other than AlScN, 57% on 4 values (mark 30%), which misses; their gain in d33, 37% on 6 changes with doping (mark 50%); AlN alloys' coupling, 36% on 7 values (mark 30%) and 65% on 2 changes with doping (mark 50%), which misses; AlN alloys' sound speed, 6% on 5 values (mark 7%) and 20% on 3 changes with doping (mark 50%); AlN alloys' static permittivity, 19% on 8 values (mark 20%); wurtzites' optical permittivity, 12% on 11 values (mark 10%) and 37% on 5 changes with doping (mark 50%), which misses.", "For AlN and its alloys alone, the sizes were off by these amounts: static permittivity −35 to +15% (9 values); constants e −13 to +24% (14 values); constants d −22 to +28% (9 values); coupling −4 to +94% (7 values); stiffness −16 to +14% (19 values); optical permittivity −6 to −3% (3 values).", "Most alloys' measured values are films' or resonators', and laboratories differ by up to about half, so that error may not all be the method's. Strained films, GaN's piezoelectric constants and hosts other than AlN, GaN and ZnO weren't checked against measurements.", "Against denser k-meshes, in three alloys, the semilocal permittivities, stiffnesses and e33 moved by 0.2% at most, and the shears' e by under 2%.", "In 8 polar cells VASP, along our DFT code's patterns of shifts, differed on average by 12.6% in the ions' part of ε33, 1.2% in e33 and 0.3% in C33.", "In 12 nitride alloys, the standard deviation between two or three quasi-random arrangements was 0 to 8% in e33, 1 to 12% in d33f and 0 to 5% in ε33."], "phases": {"wurtzite": {"static_permittivity_33": {"r²SCAN+rVV10": 12.04, "r²SCAN": 12.08, "PBEsol": 12.76, "LDA": 12.46, "HSE06": 11.82}, "static_permittivity_11": {"r²SCAN+rVV10": 9.64, "r²SCAN": 9.69, "PBEsol": 10.21, "LDA": 9.97, "HSE06": 9.41}, "optical_permittivity_33": {"r²SCAN+rVV10": 5.34, "r²SCAN": 5.33, "PBEsol": 5.83, "LDA": 5.74, "HSE06": 5.07}, "optical_permittivity_11": {"r²SCAN+rVV10": 5.16, "r²SCAN": 5.15, "PBEsol": 5.6, "LDA": 5.53, "HSE06": 4.9}, "e33_C_per_m2": {"r²SCAN+rVV10": 1.84, "r²SCAN": 1.76, "PBEsol": 1.86, "LDA": 1.97, "HSE06": 1.82}, "e31_C_per_m2": {"r²SCAN+rVV10": -0.63, "r²SCAN": -0.6, "PBEsol": -0.63, "LDA": -0.67, "HSE06": -0.61}, "e15_C_per_m2": {"r²SCAN+rVV10": -0.28, "r²SCAN": -0.26, "PBEsol": -0.29, "LDA": -0.31, "HSE06": -0.27}, "d33_pm_per_V": {"r²SCAN+rVV10": 11.1, "r²SCAN": 10.3, "PBEsol": 12.4, "LDA": 12.8, "HSE06": 10.7}, "d31_pm_per_V": {"r²SCAN+rVV10": -4.3, "r²SCAN": -4.0, "PBEsol": -4.8, "LDA": -5.0, "HSE06": -4.2}, "d15_pm_per_V": {"r²SCAN+rVV10": -3.0, "r²SCAN": -2.8, "PBEsol": -3.3, "LDA": -3.4, "HSE06": -2.8}, "d33f_pm_per_V": {"r²SCAN+rVV10": 6.95, "r²SCAN": 6.61, "PBEsol": 7.57, "LDA": 7.7, "HSE06": 6.84}, "e31f_C_per_m2": {"r²SCAN+rVV10": -1.5, "r²SCAN": -1.4, "PBEsol": -1.55, "LDA": -1.67, "HSE06": -1.45}, "thickness_coupling_kt2_percent": {"r²SCAN+rVV10": 10.7, "r²SCAN": 9.8, "PBEsol": 11.1, "LDA": 12.1, "HSE06": 10.6}, "C33_GPa": {"r²SCAN+rVV10": 265, "r²SCAN": 266, "PBEsol": 246, "LDA": 256, "HSE06": 266}, "C11_GPa": {"r²SCAN+rVV10": 318, "r²SCAN": 317, "PBEsol": 300, "LDA": 316, "HSE06": 321}, "C12_GPa": {"r²SCAN+rVV10": 145, "r²SCAN": 141, "PBEsol": 140, "LDA": 150, "HSE06": 143}, "C13_GPa": {"r²SCAN+rVV10": 125, "r²SCAN": 122, "PBEsol": 122, "LDA": 130, "HSE06": 124}, "C44_GPa": {"r²SCAN+rVV10": 93, "r²SCAN": 94, "PBEsol": 87, "LDA": 90, "HSE06": 96}, "sound_speed_along_c_km_per_s": {"r²SCAN+rVV10": 8.32, "r²SCAN": 8.31, "PBEsol": 8.05, "LDA": 8.15, "HSE06": 8.34}, "gap_eV": {"r²SCAN+rVV10": 3.65, "r²SCAN": 3.67, "PBEsol": 3.11, "LDA": 3.32, "HSE06": 4.43}, "lattice_constants_A": {"r²SCAN+rVV10": [3.238, 5.097], "r²SCAN": [3.242, 5.11], "PBEsol": [3.241, 5.098], "LDA": [3.215, 5.051], "HSE06": [3.241, 5.1]}, "what_explains_them_in_r²SCAN+rVV10": {"c_over_a": 1.574, "mean_u": 0.3865, "least_and_most_buckling_of_a_column_A": [0.4, 0.67], "volume_per_cation_site_A3": 23.14, "density_g_per_cm3": 4.287, "by_element": {"Al": {"coordination": 4.0, "bond_A": 1.901, "bader_charge_e": 2.49, "born_charge_11_33_e": [2.62, 2.73], "shift_against_N_pm_per_MV_per_cm": 0.23, "shift_against_N_pm_per_percent_of_strain": 0.88}, "Ga": {"coordination": 4.0, "bond_A": 1.956, "bader_charge_e": 1.65, "born_charge_11_33_e": [2.66, 2.77], "shift_against_N_pm_per_MV_per_cm": 0.27, "shift_against_N_pm_per_percent_of_strain": 0.87}, "Sc": {"coordination": 4.0, "bond_A": 2.074, "bader_charge_e": 1.89, "born_charge_11_33_e": [3.01, 3.26], "shift_against_N_pm_per_MV_per_cm": 0.42, "shift_against_N_pm_per_percent_of_strain": 2.34}, "N": {"coordination": 3.8, "bond_A": 1.949, "bader_charge_e": -2.06, "born_charge_11_33_e": [-2.73, -2.87]}}, "largest_shear_stress_that_the_held_shape_leaves_GPa": 0.5, "effective_polar_frequency_11_33_per_cm": [587, 505], "ions'_part_of_the_permittivity_33": {"linear": 6.7, "between fields of ±1 MV/cm": 6.69}, "with_the_ions_clamped": {"e33_C_per_m2": -0.68, "C33_GPa": 390}, "ions'_part_of_e33_C_per_m2": {"linear": 2.53, "between strains of ±0.5%": 2.53}}}}, "changes": {"from": "AlN with Sc on 25% of the cation sites, stress-free", "the wurtzite phase's static permittivity along c": {"r²SCAN+rVV10": 0.07, "r²SCAN": 0.1, "PBEsol": -0.04, "LDA": -0.12, "HSE06": -0.04, "methods_agree_on_the_sign": "no"}, "the wurtzite phase's e33, in C/m²": {"r²SCAN+rVV10": -0.41, "r²SCAN": -0.41, "PBEsol": -0.5, "LDA": -0.52, "HSE06": -0.45, "methods_agree_on_the_sign": "yes"}, "the wurtzite phase's d33 with its plane clamped, in pm/V": {"r²SCAN+rVV10": -2.11, "r²SCAN": -2.05, "PBEsol": -2.98, "LDA": -3.14, "HSE06": -2.36, "methods_agree_on_the_sign": "yes"}, "the wurtzite phase's thickness coupling kt², in %": {"r²SCAN+rVV10": -5.4, "r²SCAN": -5.2, "PBEsol": -6.9, "LDA": -7.4, "HSE06": -6.0, "methods_agree_on_the_sign": "yes"}, "the wurtzite phase's C33, in GPa": {"r²SCAN+rVV10": 17, "r²SCAN": 15, "PBEsol": 22, "LDA": 26, "HSE06": 20, "methods_agree_on_the_sign": "yes"}}, "r²SCAN+rVV10_structure_of_the_wurtzite_phase": {"cell_A": [[9.713, 0.0, 0.0], [0.0, 11.216, 0.0], [0.0, 0.0, 10.194]], "fractional_positions": {"Al": "0.0000 0.0018 0.9985; 0.9999 0.1626 0.2512; 0.1630 0.4127 0.2484; 0.9954 0.0002 0.5028; 0.9955 0.1662 0.7514; 0.0009 0.4999 0.0004; 0.1567 0.9205 0.2568; 0.9958 0.4993 0.5017; 0.1581 0.7536 0.5040; 0.1595 0.9199 0.7464; 0.3300 0.1729 0.2599; 0.5019 0.4098 0.2564; 0.3331 0.4976 0.0085; 0.5008 0.7485 0.9971; 0.5077 0.7499 0.5045; 0.5017 0.9125 0.7469; 0.6680 0.1626 0.2559; 0.8378 0.7493 0.9981; 0.6751 0.5022 0.5029; 0.8408 0.9164 0.7506", "Ga": "0.1611 0.2512 0.0037; 0.1544 0.2530 0.5001; 0.1595 0.4157 0.7540; 0.0029 0.6693 0.2528; 0.9933 0.6652 0.7486; 0.5078 0.2501 0.4992; 0.5045 0.9212 0.2554; 0.8375 0.2476 0.0032; 0.6734 0.9974 0.5057; 0.8351 0.2500 0.5015; 0.6748 0.1634 0.7497; 0.8376 0.4162 0.7529; 0.6668 0.5030 0.0005; 0.8386 0.9205 0.2506; 0.8340 0.7501 0.5017; 0.6743 0.6714 0.7533", "Sc": "0.1569 0.7511 0.9925; 0.3297 0.9983 0.0058; 0.5020 0.2539 0.0038; 0.3320 0.9951 0.4844; 0.3282 0.1638 0.7391; 0.5049 0.4188 0.7434; 0.3315 0.6715 0.2446; 0.3281 0.4980 0.4867; 0.3322 0.6687 0.7437; 0.6718 0.9933 0.9921; 0.8366 0.4133 0.2452; 0.6688 0.6704 0.2438", "N": "0.0043 0.0046 0.1865; 0.1623 0.2483 0.1977; 0.9967 0.1596 0.4377; 0.1458 0.4144 0.4326; 0.9974 0.0046 0.6896; 0.1473 0.2528 0.6908; 0.9990 0.1639 0.9387; 0.1659 0.4205 0.9476; 0.0139 0.5053 0.1847; 0.1591 0.7639 0.1948; 0.0018 0.6625 0.4459; 0.1457 0.9116 0.4415; 0.9993 0.5007 0.6881; 0.1522 0.7585 0.6928; 0.9845 0.6556 0.9387; 0.1552 0.9256 0.9314; 0.3261 0.0054 0.2205; 0.5009 0.2450 0.2098; 0.3302 0.1801 0.4477; 0.5175 0.4170 0.4442; 0.3324 0.9835 0.6917; 0.5118 0.2426 0.6905; 0.3258 0.1713 0.9431; 0.4964 0.4285 0.9457; 0.3337 0.4843 0.2014; 0.4997 0.7637 0.1811; 0.3321 0.6837 0.4550; 0.5161 0.9081 0.4451; 0.3218 0.4939 0.6868; 0.5128 0.7536 0.6889; 0.3401 0.6594 0.9557; 0.4964 0.9043 0.9316; 0.6684 0.0038 0.1968; 0.8338 0.2346 0.1951; 0.6709 0.1628 0.4421; 0.8342 0.4194 0.4490; 0.6715 0.9936 0.7011; 0.8377 0.2490 0.6935; 0.6758 0.1693 0.9391; 0.8379 0.4165 0.9494; 0.6547 0.4931 0.1908; 0.8456 0.7569 0.1840; 0.6660 0.6639 0.4479; 0.8382 0.9169 0.4432; 0.6819 0.5082 0.6892; 0.8354 0.7569 0.6924; 0.6697 0.6724 0.9493; 0.8511 0.9083 0.9363"}}, "run_times": ["one phase's search with PET-MAD, and its r²SCAN+rVV10 relaxations in our DFT code, 2 runs (96 atoms): 133 to 256 s each on 8 vCPUs (AMD EPYC).", "r²SCAN+rVV10 relaxations and responses to fields and strains, for 1 phase, in our DFT code (96 atoms): 839 s on 16 vCPUs (AMD EPYC).", "the phases relaxed again in r²SCAN, in our DFT code, with steps from PET-MAD (96 atoms): 61 s on 8 vCPUs (AMD EPYC).", "r²SCAN relaxations and responses to fields and strains, for 1 phase, in our DFT code (96 atoms): 818 s on 16 vCPUs (AMD EPYC).", "the phases relaxed again in PBEsol, in our DFT code, with steps from PET-MAD (96 atoms): 58 s on 8 vCPUs (AMD EPYC).", "PBEsol relaxations and responses to fields and strains, for 1 phase, in our DFT code (96 atoms): 1,132 s on 16 vCPUs (Intel Xeon).", "the phases relaxed again in LDA, in our DFT code, with steps from PET-MAD (96 atoms): 57 s on 8 vCPUs (AMD EPYC).", "LDA relaxations and responses to fields and strains, for 1 phase, in our DFT code (96 atoms): 485 s on 16 vCPUs (AMD EPYC).", "HSE06 relaxations and responses to fields and strains, for 1 phase, in our DFT code (96 atoms): 153 s on one H200."]}